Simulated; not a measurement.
{"formula": "Y2Fe2Ga2C", "space_group": "C2/m", "property": "magnetic moments under pressure", "method": {"name": "r²SCAN, from cells of slightly less and more volume with the shape and atoms relaxed, at 0 K", "program": "dft", "known_error": "In our tests of r²SCAN on three strongly magnetic metals, the net moment's fall with pressure was within 12% of the measured one in two of them, but three times too small in YFe₂, and in 29 crystals whose d ln m/d ln V was 1 or more, another meta-GGA found no magnetic order in half, and typically differed by a factor of two in the rest."}, "notes": ["The remaining notes are on the crystal's structure and ground state.", "r²SCAN puts the magnetic metals Cr, Fe and Co too low in energy beside many of their compounds, so one that has been made can seem unstable, most of all where that element is among its competing phases.", "r²SCAN can give a metal moments that are too large, or that the real one lacks, and can choose the wrong order."], "caution": "Some of these results are doubtful; see the notes after them.", "values": {"log_moment_slope_with_log_volume": null, "hydrostatic_bulk_modulus_GPa": null}, "structure": {"cell": {"a": 10.877, "b": 3.708, "c": 7.227, "beta": 126.04}, "sites": [["Y", "4i", 0.4369, 0, 0.7208], ["Fe", "4i", 0.1953, 0, 0.0696], ["Ga", "4i", 0.145, 0, 0.6748], ["C", "2a", 0, 0, 0]], "relaxed_in": "r²SCAN", "starting_structure": "a calculated one, made by putting other elements into a structure from the Materials Project or the Crystallography Open Database and relaxing it with the learned potential PET-OMat"}, "ground_state": {"method": "r²SCAN", "program": "dft", "energy_above_hull_meV_per_atom": 21, "magnetic_order": "antiferromagnetic"}, "notes_on_the_results": {"notes": ["Under pressure the cell's shape doesn't follow smoothly, so the numbers that follow may be far off, and don't count as results. With 2% less and more volume (steps of 0.02 in ln V), and the shape and atoms relaxed, in the same magnetic order, the pressure changes by +2.01 and −1.85 GPa, which is a bulk modulus of 96.7 GPa. Each 1% of volume changes a by 0.36%, b by 0.11% and c by 0.45%, and the angles too. The integral of the spin density's size, which is 0.84 μB per atom, changes by −2.57% when squeezed and by +2.45% when stretched, so d ln m/d ln V is 1.25."]}, "run_times": {"this_property": ["r²SCAN relaxation in a fixed cell, 9 runs (14 atoms, 360 k-points, spin-polarised): from 27 s (1 step) to 53 s (4 steps) on 16 vCPUs (AMD EPYC), summing to 6.1 min."]}}